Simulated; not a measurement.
{"formula": "AuAsO2", "space_group": "C2", "property": "relaxed structure and formation energy", "method": {"name": "r²SCAN+rVV10", "program": "our DFT code", "known_error": "On layered crystals in our tests, it missed measured formation enthalpies by 0.08 eV per atom and volumes by 1.9% on average. Its competing phases and elements may have used any of our builds. Put on one zero, their energies agreed within 0.13 meV per atom in nine of ten, but about one magnetic run in fifty ended in another state."}, "notes": ["A learned potential took the relaxation's first steps, and DFT finished it. No distortion of lower symmetry was looked for, except any that an order of spins or orbitals brings, so the crystal may be unstable against one.", "The values with spin–orbit coupling rest on a further run, with no atom moved. All the others leave it out. In our tests on six compounds, our DFT code and VASP differed by 0.01 eV per atom on average in the coupling's effect on the formation energy.", "The hull is built from a list of measured and predicted phases of these elements, in the same method. Most of those were relaxed by a learned potential and then loosely by DFT, which in a few left the potential's cell as it was.", "In our tests the cohesive energies of 22 transition metals missed by 0.4 eV per atom on average, and a compound carries its elements' errors in proportion.", "A label such as O1 counts that element's sites, in the structure's order.", "The formation energy is relative to fcc Au, grey As and O₂ molecules.", "Our list of phases has no other structure of this formula, so none was compared.", "In our tests on compounds of Rh, Ir, Pd, Pt or Au with oxygen or a halogen, the gap in r²SCAN+rVV10 was typically 30 to 50% narrower than HSE06's, which may itself be too wide.", "With spin–orbit coupling a gap in r²SCAN+rVV10 is usually too narrow, so it needn't be nearer the real one than the gap without."], "structure": {"cell": {"a": 9.937, "b": 4.522, "c": 6.137, "beta": 93.74}, "sites": [["Au", "4c", 0.0062, 0, 0.2652], ["As", "4c", 0.2043, 0.1966, 0.8267], ["O", "4c", 0.1754, 0.4722, 0.0259], ["O", "4c", 0.1978, 0.8565, 0.3525]], "relaxed_in": "r²SCAN+rVV10", "before_relaxation": {"source": "a calculated one from the Alexandria database", "space_group": "C2", "cell": {"a": 10.024, "b": 4.789, "c": 6.4, "beta": 94.31}, "sites": [["Au", "4c", 0.0027, 0, 0.2637], ["As", "4c", 0.2076, 0.1999, 0.8324], ["O", "4c", 0.1762, 0.4811, 0.0117], ["O", "4c", 0.1901, 0.8322, 0.3461]]}}, "values": {"formation_energy_eV_per_atom": -0.807, "energy_above_hull_meV_per_atom": 155, "cohesive_energy_eV_per_atom": 3.95, "band_gap_eV": 1.81, "gap_is_direct": true, "least_direct_gap_eV": 1.81, "density_g_per_cm3": 7.34, "volume_Å3_per_atom": 17.2, "magnetic_order": "none", "formation_energy_with_spin_orbit_eV_per_atom": -0.795, "band_gap_with_spin_orbit_eV": 1.65, "least_direct_gap_with_spin_orbit_eV": 1.65, "dimensions_of_bonding": 3, "is_polar": true, "nearest_neighbours_Å": {"As–O": 1.68, "Au–O": 2.05}, "neighbours": {"Au": "1 O at 2.05 Å, 1 As at 2.31 Å (O–Au–As 176°) and 1 Au at 2.89 Å [1 more As at 3.27 Å]", "As": "3 O (1 at 1.68, 1 at 1.77 and 1 at 1.78 Å) and 1 Au at 2.31 Å", "O1": "2 As at 1.77 and 1.78 Å (128° apart)", "O2": "1 As at 1.68 Å and 1 Au at 2.05 Å (As–O–Au 122°)"}, "lowest_mixture_of_other_formulas": [{"formula": "AsO2", "space_group": "Pnma", "share_of_atoms": 0.75, "formation_energy_eV_per_atom": -1.284, "structure_is_from": "the Materials Project"}, {"formula": "Au", "share_of_atoms": 0.25}], "energy_above_that_mixture_meV_per_atom": 155}, "notes_on_the_results": {"notes": ["Through its 3 O, As shares corners with 2 As (As–O–As 128°). That count leaves out Au.", "No moments survive from a start with parallel spins.", "The band gap is direct, at Γ."]}, "run_times": {"relaxation_and_ground_state": ["The learned potential PET-MAD, first guess at the structure, which DFT may not use (8 atoms): 13 s on 4 vCPUs (AMD EPYC).", "Our DFT code, r²SCAN+rVV10 single point, 3 runs (8 atoms): from 7 s (50 k-points) to 23 s (288 k-points) on 4 vCPUs, summing to 46 s.", "Our DFT code, r²SCAN+rVV10 relaxation (8 atoms, 60 k-points, 10 steps): 22 s on 4 vCPUs (Intel Xeon).", "Our DFT code, r²SCAN+rVV10 single point with band energies (8 atoms, 72 k-points, bands at 154 k-points): 10 s on 16 vCPUs (AMD EPYC).", "Our DFT code, r²SCAN+rVV10 single point with band energies (8 atoms, 72 k-points, bands at 5 k-points): 8 s on 4 vCPUs (AMD EPYC).", "Our DFT code, r²SCAN+rVV10+SOC single point with band energies, 2 runs (8 atoms, 50 k-points): 8 s (bands at 10 k-points) and 11 s (with a search for the band edges over many further k-points) on 16 vCPUs (AMD EPYC).", "Together these used 14 vCPU-minutes."]}}